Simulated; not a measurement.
{"formula": "Li4TeO5", "space_group": "P-1", "property": "lattice thermal conductivity", "of": {"temperature_K": 300}, "method": {"name": "harmonic phonons by finite displacements in r²SCAN", "program": "Our DFT code for the forces and phonopy 4.13 for the interpolation, with our own scripts for the force constants and sums", "known_error": "In our tests of r²SCAN, 11 of 136 crystals with a measured structure had an imaginary mode, and in 7 crystals whose lowest mode was at 20i to 73i cm⁻¹, VASP's lay within 9 cm⁻¹ of it."}, "notes": ["Wavevectors q are in the reciprocal axes of the conventional cell.", "The values leave out spin–orbit coupling.", "The remaining notes are on the crystal's structure and ground state.", "The gap in r²SCAN is typically 20 to 30% too narrow, by our tests."], "caution": "Some of these results are doubtful; see the notes after them.", "values": {"conductivity_W_per_m_K": null}, "structure": {"cell": {"a": 5.1, "b": 5.162, "c": 7.749, "alpha": 107.7, "beta": 101.99, "gamma": 101.72}, "sites": [["Li", "1a", 0, 0, 0], ["Li", "1f", 0.5, 0, 0.5], ["Li", "2i", 0.0739, 0.196, 0.6813], ["Li", "2i", 0.2043, 0.3861, 0.3961], ["Li", "2i", 0.271, 0.6058, 0.1127], ["Te", "2i", 0.3911, 0.7893, 0.788], ["O", "2i", 0.0755, 0.6101, 0.847], ["O", "2i", 0.1636, 0.817, 0.5725], ["O", "2i", 0.2812, 0.0097, 0.2494], ["O", "2i", 0.3677, 0.1688, 0.9561], ["O", "2i", 0.449, 0.4384, 0.6694]], "relaxed_in": "r²SCAN", "starting_structure": "a measured one from the Crystallography Open Database"}, "ground_state": {"method": "r²SCAN", "program": "our DFT code", "energy_above_hull_meV_per_atom": 0, "magnetic_order": "none"}, "notes_on_the_results": {"notes": ["No conductivity was calculated, since the Boltzmann equation needs every phonon to be real.", "There are imaginary modes at 2 of the 8 wavevectors that were calculated. The lowest calculated mode is 35i cm⁻¹ at q = (0, 1/2, 0). It has 55% of its kinetic energy on Li, 23% on O and 22% on Te. Li moves furthest. So the crystal would distort at 0 K, unless zero-point motion prevents it. Heat can make such a structure stable, which harmonic phonons can't show."]}, "run_times": {"this_property": ["Our DFT code, r²SCAN single point, 286 runs: from 6 s (20 atoms, 96 k-points) to 16 s (40 atoms, 48 k-points) on 16 vCPUs (AMD EPYC), summing to 56 min.", "Our DFT code, r²SCAN DFPT permittivity and Born charges with their ground state (20 atoms, 60 k-points, further k-points of its own for the field's response): 19 s on 16 vCPUs (AMD EPYC).", "phonopy, phonon spectrum and thermal properties from given force constants (20 atoms): 13 s on 4 vCPUs (AMD EPYC).", "phonopy, phonon density of states from given force constants (20 atoms): 6 s on 4 vCPUs (AMD EPYC).", "Together these used 15 vCPU-hours."]}}